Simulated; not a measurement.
{"formula": "La2Au3Zn4Ga", "space_group": "P-4m2", "property": "plasma frequency and Fermi velocity", "method": {"name": "r²SCAN", "program": "The DFT code and BoltzTraP2 26.3.1", "known_error": "In our tests on 28 metals, its plasma frequencies missed the measured ones by 13% in the median and were mostly too high, most of all in the magnets Fe and FeSn, at 1.7 and 2.6 times the measured."}, "notes": ["BoltzTraP2 interpolated the bands from 252 irreducible k-points. The sums over the Fermi surface are at 300 K, without spin–orbit coupling. The plasma frequency is Drude's, unscreened. All electrons are taken to have one mean free path λ, which isn't calculated. Correlations that make electrons heavier are left out."], "values": {"plasma_frequency_eV": 4.44, "rms_fermi_velocity_1e5_m_per_s": 4.95, "resistivity_times_mean_free_path_1e-16_ohm_m2": 13.2, "lowest_plasma_frequency_eV": 2.85, "highest_plasma_frequency_eV": 5.05, "resistivity_times_mean_free_path_along_best_axis_1e-16_ohm_m2": 10.3, "resistivity_times_mean_free_path_along_worst_axis_1e-16_ohm_m2": 29.6}, "structure": {"cell": {"a": 4.339, "c": 10.861}, "sites": [["La", "2g", 0, 0.5, 0.2463], ["Au", "1a", 0, 0, 0], ["Au", "2g", 0, 0.5, 0.6348], ["Zn", "1c", 0.5, 0.5, 0.5], ["Zn", "1d", 0, 0, 0.5], ["Zn", "2g", 0, 0.5, 0.8704], ["Ga", "1b", 0.5, 0.5, 0]], "relaxed_in": "r²SCAN", "starting_structure": "a calculated one from the Alexandria database"}, "ground_state": {"method": "r²SCAN", "program": "dft", "energy_above_hull_meV_per_atom": 20, "magnetic_order": "none"}, "notes_on_the_results": {"notes": ["The plasma frequency is 5.05 eV in the ab plane and 2.85 along c, with a root mean square of 4.44. On their own k-mesh, these sums have 0.63 states per eV and atom at the Fermi level.", "The resistivity times λ is 10.3 × 10⁻¹⁶ Ω m² in the ab plane and 29.6 along c, with a harmonic mean of 13.2."]}, "run_times": {"this_property": ["r²SCAN single point with band energies (10 atoms, 256 k-points, bands at 50 k-points): 29 s on 4 vCPUs (AMD EPYC).", "r²SCAN single point with band energies, 4 runs (10 atoms, 256 k-points): from 15 s (bands at 105 k-points) to 37 s (bands at 320 k-points) on 16 vCPUs (AMD EPYC), summing to 1.7 min.", "BoltzTraP2, band interpolation and Boltzmann transport, 3 runs (10 atoms, 7 bands): from 4 s (50 irreducible k-points) to 4 s (252 irreducible k-points) on 4 vCPUs (AMD EPYC), summing to 12 s.", "Together these used 30 vCPU-minutes."]}}